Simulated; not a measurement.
{"subject": "Diffusion of Cl in place of Mo, with one Mo vacancy, along the (114)[1-10] symmetric tilt boundary of MoSi2 (C11b)", "series": ["Vacancies, alone or with a guest, diffusing along the (114)[1-10] symmetric tilt boundary of MoSi2 (C11b), in which the moving element changes", "Diffusion of Cl in place of Mo, with one Mo vacancy, along grain boundaries of MoSi2 (C11b), in which the boundary changes"], "method": "Plane-wave PAW r²SCAN, at a cutoff of 450 eV, with no spin–orbit coupling, zero-point energy, tunnelling or entropy. The periodic cell has 144 sites and one defect, 9.1 Å from its images. Its size is fixed, as are the atoms at its second boundary, 12.0 Å away. The perfect crystal's cell has 81 sites, and meshes that are about as dense. A learned potential proposed the defect's forms and the hops between them, some of several atoms at once, within about 4.5 Å of the boundary. An optimiser of ours then relaxed on r²SCAN's forces the forms that might be lowest, and the forms and saddles of the lowest routes, aiming at 0.03 eV/Å, on 4 k-points and with a Gaussian smearing of 0.25 eV. Those runs had no spin. It passed by those of the host's hops that the potential, corrected by the case's DFT results, put about 0.3 eV or more under their route's top. Hops in which atoms pass from site to site in a ring round the cell, or that take an antisite about half its width from the rest of the defect, were left out. Each relaxed hop was traced from end to end, in steps that move no atom by more than about 1 Å, so a short one may have no points but its ends and its top. No frequencies were calculated. Each energy is a single point on 29 k-points, with a search for lower electronic states, extrapolated from a smearing of 0.15 eV. There the program solves a few k-points and interpolates to the rest, and the search's trials take a coarser mesh. The other methods are such single points on r²SCAN's deciding structures, on 29 k-points, scaled to their own volume of MoSi2: PBEsol (390 eV, lengths × 0.9978) and RPBE (390 eV, lengths × 1.0101). Lengths, charges and moments are r²SCAN's. A route is a chain of hops that carries Cl on without end, at least partly along the named direction, and its migration barrier is its highest point over that defect's lowest form. A guest and its vacancy or extra atom travel together, within about half the cell's width, so routes on which they part are left out. Of the host's atoms only Mo was sent from site to site, so forms and routes with antisites weren't sought, though any that turned up count. They could raise or lower the barrier. Each migration barrier counts from the lowest state in its own cell, so where the boundary binds the mover it can have a higher one than the crystal and still carry more.", "known_errors": "In random cases without a gap, a second search, twice as hard and on another potential, changed the easiest direction's value by 0.03 eV on average (2% of the mean value), and by over 0.1 eV in 4 of 32, and the other direction's by 0.02 eV on average (1% of the mean value), and by over 0.1 eV in 3 of 32. In tests, mostly of metals' grain boundaries, a new search in a cell of about twice the area changed the easiest direction's value by 0.15 eV on average (8% of the mean value), and by over 0.1 eV in 7 of 12, and the other direction's by 0.13 eV on average (6% of the mean value), and by over 0.1 eV in 3 of 11. One ordered boundary or interface at 0 K isn't a real one, which is more disordered and has many routes. ", "lab_check": "Too few measurements could be compared to pass or fail our migration barriers in conducting compounds. The mean error of r²SCAN was 1.56 eV for 3 loosely measured activation energies of guests in films of TiN (205% of their size, with all of ours too high). Such measurements disagree widely, and a film may have open gaps between its grains.", "clean_boundary": {"method": "r²SCAN", "crystal": "C11b", "disorientation_deg": 81.73, "energy_J_m2": 1.927, "excess_volume_A": 0.18, "work_of_separation_J_m2": 3.55, "roomiest_hole_radius_A": 2.0, "roomiest_hole_radius_in_the_bulk_A": 1.73, "repeat_in_coincidence_cells": 1, "found_by": "A search of 1,201 trials on interatomic potentials, ranked by the learned PET-MAD, varied the grains' slide, the boundary's number of atoms and its repeat, at the crystal's composition. r²SCAN relaxed the lowest candidates, and this is the lowest of those that ended soundly, or the simplest that ties with it."}, "doubts": ["At the boundary a lone Mo vacancy's lowest route passes through antisites in r²SCAN. Those weren't sought systematically beside the guest, so the guest's barrier may be too high, and its values don't compare with that vacancy's.", "Some of these results are doubtful; see the notes after them."], "in_the_perfect_crystal": [{"defect": "Cl in place of Mo, with one Mo vacancy", "searched": {"PET-MAD": {"starts": 20, "forms": 21, "paths": 204}, "r²SCAN": {"forms": 2, "paths": 1, "further_tops_looked_at": 1}}, "forms": [{"form": "A", "Cl": {"neighbours_A": {"Si": [2.33, 2.33, 2.33, 2.33]}, "next_atom_beyond_those_A": 3.11, "Voronoi_volume_A3": 17.0, "from_the_nearest_Mo_site_A": 1.59, "Bader_charge_e": -1.03}, "emptiest_Mo_site_before_it_was_emptied": {"neighbours_A": {"Si": [2.6, 2.6, 2.6, 2.6, 2.6, 2.6, 2.6, 2.6, 2.62, 2.62], "Mo": [3.2, 3.2, 3.2, 3.2]}, "next_atom_beyond_those_A": 4.14, "Voronoi_volume_A3": 13.3}, "nearest_atom_to_that_site_now_A": 1.61, "Cl_to_that_A": 1.61, "over_the_lowest_form_eV": {"r²SCAN": 0.0}}, {"form": "B", "Cl": {"neighbours_A": {"Si": [2.24, 2.37, 2.48, 2.66, 2.78], "Mo": [2.42]}, "next_atom_beyond_those_A": 2.99, "Voronoi_volume_A3": 14.7, "from_the_nearest_Mo_site_A": 0.97, "Bader_charge_e": -0.93}, "emptiest_Mo_site_before_it_was_emptied": {"neighbours_A": {"Si": [2.6, 2.6, 2.6, 2.6, 2.6, 2.6, 2.6, 2.6, 2.62, 2.62], "Mo": [3.2, 3.2, 3.2, 3.2]}, "next_atom_beyond_those_A": 4.14, "Voronoi_volume_A3": 13.3}, "nearest_atom_to_that_site_now_A": 2.16, "Cl_to_that_A": 3.97, "over_the_lowest_form_eV": {"r²SCAN": 1.25}}], "main_hops": [{"hop": 1, "between_forms": ["A", "B"], "atoms_that_move_A": [["Mo", 3.23], ["Cl", 0.89]], "Cl_at_the_top": {"neighbours_A": {"Si": [2.28, 2.3, 2.41, 2.61], "Mo": [2.39]}, "next_atom_beyond_those_A": 3.11, "Voronoi_volume_A3": 16.1, "Bader_charge_e": -0.94}, "top_over_its_two_ends_eV": {"r²SCAN": [5.92, 4.67]}, "top_over_the_lowest_form_eV": {"r²SCAN": 5.92}}], "lowest_route_in_any_direction": {"hops_in_a_repeat": 8, "repeat_A": 3.2, "highest_hop": 1, "migration_barrier_eV": {"r²SCAN": 5.92, "PBEsol": 5.82, "RPBE": 5.49}}}], "at_the_boundary": [{"defect": "Cl in place of Mo, with one Mo vacancy", "searched": {"PET-MAD": {"starts": 116, "forms": 471, "paths": 1215}, "r²SCAN": {"forms": 184, "paths": 5, "further_tops_looked_at": 29}}, "forms": [{"form": "A", "Cl": {"height_A": 0.13, "neighbours_A": {"Si": [2.36, 2.4, 2.41], "Mo": [2.48]}, "next_atom_beyond_those_A": 2.87, "Voronoi_volume_A3": 16.4, "from_the_nearest_Mo_site_A": 1.33, "Bader_charge_e": -0.85}, "emptiest_Mo_site_before_it_was_emptied": {"height_A": 1.11, "neighbours_A": {"Si": [2.46, 2.47, 2.52, 2.56, 2.59, 2.59, 2.64, 2.74]}, "next_atom_beyond_those_A": 3.12, "Voronoi_volume_A3": 14.4}, "nearest_atom_to_that_site_now_A": 0.98, "Cl_to_that_A": 4.83, "host_atoms_well_off_their_sites": 3, "over_the_lowest_form_eV": {"r²SCAN": 0.0}}], "main_hops": [], "lowest_route_along_[1-10]": "None was finished.", "lowest_route_along_[22-1]": "None was finished."}], "no_result": "These searches give no migration barrier along the boundary.", "notes_on_the_results": {"doubts": ["In the perfect crystal a lone Mo vacancy's lowest route passes through antisites in r²SCAN. Those weren't sought systematically beside the guest, so the guest's barrier may be too high, and its values don't compare with that vacancy's."]}, "run_times": ["search for forms and paths on the learned potential PET-MAD (143 atoms): 6,925 s on 16 vCPUs (Intel Xeon).", "force constants on the learned potential PET-MAD, from which DFT's optimiser starts, 22 runs (143 atoms): 45 to 470 s each on 8 vCPUs (AMD EPYC, AMD EPYC 9755, Intel Xeon).", "r²SCAN relaxations of forms, paths and saddles in the DFT code, 23 runs (143 atoms): 15 to 373 s each on one H100.", "search for forms and paths on the learned potential PET-MAD, 24 runs (80 to 143 atoms): 20 to 4,579 s each on 8 vCPUs (AMD EPYC, Intel Xeon).", "r²SCAN single point, with a search for lower electronic states, in the DFT code (143 atoms): 31 s on one H100.", "PBEsol stresses of the perfect crystal, for its lattice, in the DFT code (3 atoms): 20 s on 16 vCPUs (AMD EPYC).", "PBEsol single point, with a search for lower electronic states, in the DFT code, 2 runs (143 to 144 atoms): 20 to 21 s each on one H100.", "RPBE stresses of the perfect crystal, for its lattice, in the DFT code (3 atoms): 19 s on 16 vCPUs (AMD EPYC).", "RPBE single point, with a search for lower electronic states, in the DFT code, 2 runs (143 to 144 atoms): 18 to 19 s each on one H100.", "r²SCAN single point, with a search for lower electronic states, in the DFT code (144 atoms): 28 s on one H200.", "r²SCAN relaxations of forms, paths and saddles in the DFT code, 5 runs (80 atoms): 209 to 2,207 s each on 8 vCPUs (AMD EPYC 9755).", "r²SCAN single point, with a search for lower electronic states, in the DFT code, 4 runs (80 to 81 atoms): 231 to 393 s each on 8 vCPUs (AMD EPYC, AMD EPYC 9755).", "PBEsol single point, with a search for lower electronic states, in the DFT code, 3 runs (80 to 81 atoms): 141 to 192 s each on 8 vCPUs (AMD EPYC, AMD EPYC 9755).", "RPBE single point, with a search for lower electronic states, in the DFT code, 3 runs (80 to 81 atoms): 163 to 194 s each on 8 vCPUs (AMD EPYC, AMD EPYC 9755)."]}